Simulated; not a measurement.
{"material": "amorphous SiO₂/largely crystalline HfO₂ with an oxide layer of 75% Mg and 25% Ga", "family": "dipole layers between amorphous silica and largely crystalline hafnia", "design": {"dopant": "Ga", "codopant": "Mg", "share": 75}, "added_cations_1e14_per_cm2": {"Ga": 1.81, "Mg": 5.44}, "method": "Learned potentials made this structure. NEP89 quenched the two films, and PET-MAD relaxed them, and then, with every mass set to 25 u, melted the middle of the stack at 5000 K, held it at 3200 K for 4.5 ps, cooled it to 1400 K in 9 ps and then to 100 K, and relaxed it. r²SCAN at 500 eV (PAW, Γ point, dipole correction) then relaxed it for up to 12 steps, towards 0.12 eV/Å. Atoms tagged 0 stayed where the potentials put them, and those tagged 2 moved as one body. The undoped stacks' and crystalline oxides' values were calculated beforehand in the DFT code, with the same PAW files. A threshold shift is the vacuum step of a blank, which is the same stack with a layer of HfO₂, less this stack's.", "check_against_measurements": "This method missed its check: for six elements, differences between mean shifts were 0.32 V off, where 0.25 was allowed and predicting no change gives 0.44. That supports a large change's direction, and not its size. The other quantities are unchecked. No measured shift was compared for Ga.", "limits": "There is no silicon channel, gate metal or fixed charge, and the layer was put at the interface by hand. The potentials have no explicit long-range electrostatics. PET-MAD's energies favour large dipoles more than r²SCAN's do, so it probably exaggerates differences between layers. The slab's free faces can set its gap. The melt's height is fixed by an assumed volume for each oxide, which the added thickness mostly repeats.", "note": "This is one small glass. Its step scatters from glass to glass by 0.6 to 1.2 V, depending on the layer, so only the mean of many is a prediction. A state's shares are as the DFT code divides it among the atoms, and another division would give other shares.", "zero_of_the_shifts": "The blank only adds HfO₂ to HfO₂, which should shift nothing, yet its vacuum step lies 0.26 ± 0.05 V from that of the stack with no layer, for an unknown cause. So the zero of these shifts is unsure by about that much, and those from the blank were mostly more negative than the measured ones. This layer's mean shift is negative from the blank and positive from the stack with no layer, so the calculation doesn't show which way it moves a threshold.", "threshold_shift_of_all_cells_V": {"mean": -0.257, "standard_error": 0.077, "cells": 128, "mean_from_the_stack_with_no_layer": 0.007}, "r2SCAN": {"vacuum_step_hafnia_less_silica_eV": -2.112, "slab_gap_eV": 3.6, "highest_filled_state_shares": {"Si": 0.04, "O": 0.94, "Hf": 0.0, "Mg": 0.01, "Ga": 0.0}, "lowest_empty_state_shares": {"Si": 0.0, "O": 0.4, "Hf": 0.6, "Mg": 0.0, "Ga": 0.0}, "threshold_shift_V": -0.193, "largest_force_left_eV_per_angstrom": 0.091, "dopants": {"Ga": {"effective_coordination_number": 3.78, "oxygen_bond_angstrom": 1.841, "share_of_its_oxygens_on_Si": 0.88, "share_of_its_oxygens_on_Hf": 0.25}, "Mg": {"effective_coordination_number": 4.38, "oxygen_bond_angstrom": 2.012, "share_of_its_oxygens_on_Si": 0.59, "share_of_its_oxygens_on_Hf": 0.59}}, "Si_O_Si_bridges": 37, "oxygens_on_one_Si": 22, "O_O_bonds": 0}, "structure_from_the_learned_potentials": {"cell_angstrom": [10.5, 10.5, 28.0], "elements": "Si O Si Si Si O O Si O O Si O O O O O Si O Si O O O O Si O Si Si O O O O Si O O O Si Si Si O O O Si Si Si Si O Si O O O O O O Si O O Si O O O O O O O O O Si O O Si O O Hf Hf O O O O Hf O Hf O O O O O O O Hf O O O O Hf Hf O O O Hf Hf O O Hf Hf O O O Hf O O O O O O O Hf Hf O Hf O O O O O O O O Hf O Hf O Hf Hf O O Hf O Hf O Hf O Hf Hf O O O Mg O Mg O O Mg Ga O O Ga Mg Mg Mg O O", "tags": "00010100000110000111010101100011010000111011011010101100001101001110101121222121112211121121222212212221221122112221221111221112121121122122111111111111111111111", "positions_angstrom": [[4.517, 4.554, 6.072], [3.075, 4.313, 6.765], [4.161, 9.939, 6.089], [3.054, 8.961, 14.691], [8.043, 7.101, 6.155], [4.51, 0.63, 10.025], [4.951, 3.144, 5.415], [3.866, 0.668, 8.57], [1.1, 3.578, 8.432], [8.564, 9.489, 8.52], [5.426, 1.963, 6.432], [10.46, 0.231, 10.085], [1.308, 2.011, 11.681], [9.339, 2.092, 8.16], [1.422, 2.11, 6.325], [8.844, 5.83, 5.558], [1.598, 0.598, 6.905], [5.691, 3.981, 16.749], [4.014, 0.043, 11.428], [7.888, 0.149, 10.934], [9.036, 8.365, 6.217], [4.975, 4.452, 11.392], [6.899, 2.22, 6.998], [3.706, 5.996, 17.6], [2.257, 0.732, 8.384], [4.988, 6.002, 10.94], [8.981, 9.907, 10.076], [7.51, 6.721, 7.652], [4.508, 1.939, 7.786], [8.569, 0.456, 6.263], [2.238, 6.722, 17.854], [10.446, 8.494, 12.068], [5.689, 4.797, 7.179], [2.576, 0.058, 14.267], [2.621, 10.382, 5.87], [6.006, 6.187, 7.951], [9.541, 4.578, 6.274], [8.461, 1.982, 6.779], [3.564, 6.749, 11.042], [5.701, 6.207, 9.526], [9.36, 8.49, 10.888], [9.264, 9.726, 7.053], [3.498, 1.44, 13.961], [2.449, 6.897, 12.194], [1.624, 3.633, 6.879], [2.443, 10.2, 11.196], [1.0, 0.477, 11.313], [5.227, 0.574, 5.617], [5.896, 6.621, 12.215], [0.638, 4.596, 6.014], [7.996, 4.699, 11.832], [5.017, 7.252, 7.23], [1.216, 7.657, 11.506], [8.993, 0.733, 15.78], [9.304, 4.631, 7.907], [4.519, 5.859, 5.081], [5.155, 7.275, 5.604], [0.322, 10.137, 7.098], [5.947, 9.677, 17.267], [4.92, 9.332, 11.991], [6.736, 7.377, 5.22], [4.805, 7.053, 17.209], [4.384, 8.617, 5.182], [4.37, 9.854, 7.728], [4.647, 9.117, 14.852], [9.72, 3.452, 10.361], [9.084, 3.516, 11.851], [8.979, 3.137, 5.757], [10.345, 4.054, 12.817], [10.008, 3.449, 8.792], [4.56, 1.734, 15.106], [8.594, 2.307, 12.765], [3.642, 2.84, 21.399], [1.759, 1.662, 18.686], [8.885, 1.429, 20.914], [3.644, 1.468, 22.873], [1.895, 3.958, 21.097], [8.745, 1.24, 17.361], [0.143, 2.843, 21.394], [7.678, 5.396, 17.79], [5.351, 10.499, 19.065], [2.688, 2.874, 13.978], [5.39, 1.429, 20.913], [3.64, 6.727, 22.844], [1.529, 3.052, 17.333], [0.156, 7.914, 19.133], [7.235, 3.054, 19.245], [1.897, 9.214, 21.085], [5.294, 3.424, 18.585], [5.953, 4.449, 14.272], [7.142, 4.288, 22.918], [3.259, 5.07, 16.3], [3.639, 4.285, 22.919], [0.146, 8.098, 21.365], [5.39, 5.436, 22.483], [8.891, 3.955, 21.102], [10.164, 5.075, 18.258], [3.648, 9.524, 22.903], [8.895, 0.173, 22.491], [8.673, 7.973, 14.925], [5.39, 3.956, 21.107], [0.144, 4.288, 22.912], [7.145, 8.094, 21.369], [7.194, 5.09, 15.755], [0.142, 6.728, 22.837], [5.388, 6.683, 20.891], [2.183, 0.286, 17.309], [9.061, 6.78, 18.74], [5.4, 9.212, 21.088], [1.895, 6.687, 20.887], [2.048, 8.683, 15.923], [5.377, 1.532, 17.847], [7.14, 1.47, 22.875], [0.147, 9.525, 22.903], [0.144, 1.469, 22.864], [9.125, 0.458, 19.17], [3.646, 8.095, 21.367], [7.14, 6.728, 22.846], [8.803, 3.541, 18.042], [3.553, 2.472, 19.313], [8.492, 3.572, 16.079], [0.507, 10.352, 18.989], [8.886, 6.684, 20.888], [7.149, 9.525, 22.908], [6.69, 7.269, 15.306], [0.534, 4.764, 15.237], [8.626, 7.762, 16.99], [1.894, 5.436, 22.476], [7.249, 10.4, 19.455], [7.14, 2.842, 21.4], [10.272, 2.412, 19.201], [6.539, 7.866, 17.369], [8.892, 5.436, 22.478], [3.625, 9.165, 19.122], [4.141, 5.061, 18.813], [5.397, 0.174, 22.492], [1.898, 1.431, 20.912], [1.892, 8.87, 18.171], [8.895, 9.213, 21.086], [1.898, 0.174, 22.489], [7.267, 7.738, 19.23], [1.297, 4.908, 16.948], [5.781, 8.27, 13.406], [7.588, 0.811, 15.003], [8.731, 5.935, 14.668], [10.288, 1.551, 15.236], [5.904, 0.773, 16.073], [0.26, 10.055, 12.509], [7.937, 0.494, 12.828], [10.126, 7.718, 13.465], [1.966, 5.436, 12.728], [1.072, 0.088, 15.614], [1.657, 3.548, 12.614], [9.654, 9.722, 15.677], [4.179, 1.236, 12.521], [6.376, 4.671, 12.557], [9.783, 3.28, 14.617], [4.338, 3.731, 15.286], [0.021, 5.807, 13.699], [2.948, 7.806, 13.498], [7.574, 9.033, 13.536]]}, "structure_after_r2SCAN": {"cell_angstrom": [10.5, 10.5, 28.0], "elements": "Si O Si Si Si O O Si O O Si O O O O O Si O Si O O O O Si O Si Si O O O O Si O O O Si Si Si O O O Si Si Si Si O Si O O O O O O Si O O Si O O O O O O O O O Si O O Si O O Hf Hf O O O O Hf O Hf O O O O O O O Hf O O O O Hf Hf O O O Hf Hf O O Hf Hf O O O Hf O O O O O O O Hf Hf O Hf O O O O O O O O Hf O Hf O Hf Hf O O Hf O Hf O Hf O Hf Hf O O O Mg O Mg O O Mg Ga O O Ga Mg Mg Mg O O", "tags": "00010100000110000111010101100011010000111011011010101100001101001110101121222121112211121121222212212221221122112221221111221112121121122122111111111111111111111", "positions_angstrom": [[4.517, 4.554, 6.072], [3.075, 4.313, 6.765], [4.161, 9.939, 6.089], [2.919, 8.796, 14.621], [8.043, 7.101, 6.155], [4.468, 0.606, 10.042], [4.951, 3.144, 5.415], [3.866, 0.668, 8.57], [1.1, 3.578, 8.432], [8.564, 9.489, 8.52], [5.426, 1.963, 6.432], [10.422, 0.111, 10.101], [1.246, 1.852, 11.71], [9.339, 2.092, 8.16], [1.422, 2.11, 6.325], [8.844, 5.83, 5.558], [1.598, 0.598, 6.905], [5.505, 3.77, 16.694], [3.966, -0.076, 11.399], [7.836, 0.097, 10.928], [9.036, 8.365, 6.217], [4.83, 4.303, 11.256], [6.899, 2.22, 6.998], [3.495, 5.748, 17.527], [2.257, 0.732, 8.384], [4.872, 5.87, 10.871], [8.93, 9.842, 10.086], [7.51, 6.721, 7.652], [4.508, 1.939, 7.786], [8.569, 0.456, 6.263], [2.033, 6.489, 17.776], [10.343, 8.342, 12.059], [5.689, 4.797, 7.179], [2.432, -0.107, 14.222], [2.621, 10.382, 5.87], [6.006, 6.187, 7.951], [9.541, 4.578, 6.274], [8.461, 1.982, 6.779], [3.44, 6.608, 10.955], [5.669, 6.169, 9.521], [9.249, 8.405, 10.891], [9.264, 9.726, 7.053], [3.363, 1.268, 13.947], [2.345, 6.734, 12.13], [1.624, 3.633, 6.879], [2.404, 10.055, 11.165], [0.961, 0.322, 11.323], [5.227, 0.574, 5.617], [5.734, 6.426, 12.205], [0.638, 4.596, 6.014], [7.832, 4.485, 11.763], [5.017, 7.252, 7.23], [1.081, 7.471, 11.477], [8.808, 0.513, 15.728], [9.304, 4.631, 7.907], [4.519, 5.859, 5.081], [5.155, 7.275, 5.604], [0.322, 10.137, 7.098], [5.751, 9.405, 17.222], [4.871, 9.195, 11.925], [6.736, 7.377, 5.22], [4.615, 6.796, 17.186], [4.384, 8.617, 5.182], [4.37, 9.854, 7.728], [4.509, 8.974, 14.812], [9.7, 3.389, 10.354], [8.994, 3.381, 11.811], [8.979, 3.137, 5.757], [10.246, 3.94, 12.768], [10.008, 3.449, 8.792], [4.393, 1.535, 15.123], [8.556, 2.166, 12.768], [3.428, 2.525, 21.33], [1.558, 1.379, 18.62], [8.672, 1.114, 20.845], [3.431, 1.152, 22.805], [1.681, 3.643, 21.028], [8.522, 0.999, 17.301], [-0.07, 2.528, 21.326], [7.493, 5.142, 17.695], [5.138, 10.233, 19.004], [2.582, 2.718, 13.948], [5.177, 1.114, 20.844], [3.426, 6.412, 22.776], [1.344, 2.776, 17.284], [-0.052, 7.625, 19.074], [7.03, 2.816, 19.176], [1.684, 8.899, 21.016], [5.087, 3.162, 18.508], [5.793, 4.201, 14.182], [6.929, 3.973, 22.849], [3.057, 4.853, 16.21], [3.426, 3.97, 22.851], [-0.068, 7.782, 21.297], [5.177, 5.121, 22.414], [8.677, 3.64, 21.034], [9.965, 4.787, 18.203], [3.435, 9.208, 22.835], [8.682, -0.142, 22.422], [8.49, 7.755, 14.872], [5.177, 3.64, 21.038], [-0.069, 3.973, 22.843], [6.932, 7.779, 21.301], [7.034, 4.839, 15.67], [-0.072, 6.412, 22.768], [5.174, 6.368, 20.822], [1.997, 0.014, 17.251], [8.862, 6.494, 18.675], [5.186, 8.897, 21.019], [1.681, 6.372, 20.818], [1.879, 8.456, 15.807], [5.208, 1.274, 17.797], [6.926, 1.154, 22.806], [-0.067, 9.21, 22.835], [-0.069, 1.154, 22.796], [8.916, 0.166, 19.096], [3.433, 7.78, 21.298], [6.926, 6.413, 22.777], [8.597, 3.261, 17.966], [3.355, 2.159, 19.245], [8.312, 3.323, 15.992], [0.29, 10.067, 18.902], [8.673, 6.369, 20.819], [6.936, 9.209, 22.84], [6.506, 7.044, 15.238], [0.347, 4.512, 15.213], [8.451, 7.512, 16.939], [1.68, 5.121, 22.407], [7.039, 10.124, 19.394], [6.926, 2.526, 21.332], [10.054, 2.124, 19.137], [6.354, 7.599, 17.306], [8.679, 5.12, 22.409], [3.405, 8.892, 19.063], [3.859, 4.759, 18.724], [5.184, -0.142, 22.423], [1.685, 1.116, 20.843], [1.685, 8.603, 18.105], [8.681, 8.898, 21.017], [1.684, -0.142, 22.42], [7.065, 7.449, 19.167], [1.11, 4.635, 16.915], [5.632, 8.088, 13.363], [7.416, 0.61, 14.929], [8.576, 5.728, 14.607], [10.113, 1.322, 15.203], [5.724, 0.506, 16.023], [0.24, 9.876, 12.513], [7.781, 0.37, 12.818], [9.988, 7.554, 13.444], [1.903, 5.285, 12.72], [0.891, -0.152, 15.542], [1.555, 3.421, 12.59], [9.456, 9.499, 15.642], [4.115, 1.071, 12.542], [6.202, 4.452, 12.464], [9.606, 3.032, 14.514], [4.174, 3.536, 15.221], [-0.095, 5.642, 13.713], [2.882, 7.665, 13.402], [7.422, 8.844, 13.492]]}, "run_times": ["melt and quench of 2 cells with the learned potential PET-MAD, 64 runs (161 atoms): 2,047 to 5,762 s each on 4 vCPUs (AMD EPYC, Intel Xeon).", "r²SCAN relaxation, 128 runs (161 atoms): 95 to 1,109 s each on 16 vCPUs (AMD EPYC, Intel Xeon).", "HSE06 single point, 4 runs (161 atoms): 437 to 727 s each on 16 vCPUs (AMD EPYC, Intel Xeon)."]}